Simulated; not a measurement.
{"formula": "YVO4", "space_group": "I4_1/amd", "property": "band gap under pressure", "method": {"name": "r²SCAN, from cells of slightly less and more volume with the shape and atoms relaxed, at 0 K", "program": "dft", "known_error": "In our tests of r²SCAN on nine mostly stiff crystals without moments, the gap's dE/d ln V was on average 1.0 eV from the measured one and its dE/dP 7 meV per GPa, though a soft crystal's error per GPa can be many times that."}, "notes": ["The remaining notes are on the crystal's structure and ground state.", "In our tests on thirteen oxides of pentavalent V, the gap in r²SCAN was from 13% narrower than the measured one to 30% wider, and more often wider."], "caution": "Some of these results are doubtful; see the notes after them.", "values": {"gap_slope_with_pressure_meV_per_GPa": 7.1, "gap_slope_with_log_volume_eV": -0.98, "least_direct_gap_slope_with_log_volume_eV": -0.98, "hydrostatic_bulk_modulus_GPa": 137}, "measured": ["The measured slope of the gap with pressure is 18.7 meV/GPa, by optical absorption, on a single crystal (Panchal et al., arXiv:1201.5248, 2012).", "The measured bulk modulus is 130 GPa, at room temperature, by high-pressure x-ray diffraction, on a powder (quoted by Errandonea and Garg, arXiv:1805.12418, 2018).", "Crystals usually soften as they warm, so a modulus that is measured at room temperature tends to lie below the true one at 0 K.", "Measured: bulk modulus 130 GPa (powder, high-pressure X-ray diffraction in nitrogen).", "Measured: bulk modulus 138 GPa."], "structure": {"origin_choice": 2, "cell": {"a": 7.129, "c": 6.284}, "sites": [["Y", "4a", 0, 0.75, 0.125], ["V", "4b", 0, 0.25, 0.375], ["O", "16h", 0, 0.066, 0.2014]], "relaxed_in": "r²SCAN", "starting_structure": "a measured one from the Crystallography Open Database"}, "ground_state": {"method": "r²SCAN", "program": "dft", "energy_above_hull_meV_per_atom": 0, "band_gap_eV": 3.34, "magnetic_order": "none"}, "notes_on_the_results": {"notes": ["With 2% less and more volume (steps of 0.02 in ln V), and the shape and atoms relaxed, the pressure changes by +2.90 and −2.60 GPa, which is a bulk modulus of 137 GPa. Each 1% of volume changes a by 0.40% and c by 0.21%.", "The r²SCAN gap changes by +20 meV when squeezed and by −19 meV when stretched, so dE/d ln V is −0.98 eV and dE/dP is 7.1 meV per GPa.", "The gap stays direct, so the least direct gap has nearly the same slope.", "A slope of under 1 eV in the volume is within the method's error, so even its sign is unsure.", "The remaining notes are on the crystal's structure and ground state.", "Only estimates put some other structures of this formula higher, so one may still be lower. They rest on stored DFT results in the DFT code's r²SCAN and the DFT code's r²SCAN+rVV10, shifted by a fit to the scale of the DFT code's r²SCAN. Only the shift depends on structures that a learned potential relaxed."]}, "run_times": {"this_property": ["r²SCAN relaxation in a fixed cell, 5 runs (12 atoms, 256 k-points): from 7 s to 9 s (both of those: 2 steps) on 16 vCPUs, summing to 40 s.", "r²SCAN single point with band energies, 3 runs (12 atoms, 4×4×4 k-mesh, bands at 38 k-points): 5 to 10 s each on 4 vCPUs, summing to 25 s.", "Together these used 12 vCPU-minutes."]}}